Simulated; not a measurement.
{"formula": "HoCo2Si2", "space_group": "I4/mmm", "property": "plasma frequency and Fermi velocity", "method": {"name": "r²SCAN", "program": "Our DFT code and BoltzTraP2 26.3.1", "known_error": "In our tests on 28 metals, its plasma frequencies missed the measured ones by 13% in the median and were mostly too high, most of all in the magnets Fe and FeSn, at 1.7 and 2.6 times the measured."}, "notes": ["BoltzTraP2 interpolated the bands from 264 irreducible k-points. The sums over the Fermi surface are at 300 K, without spin–orbit coupling. The plasma frequency is Drude's, unscreened. All electrons are taken to have one mean free path λ, which isn't calculated. Correlations that make electrons heavier are left out.", "The remaining notes are on the crystal's structure and ground state.", "Ho is calculated as trivalent, with its 4f electrons held in the core, so their moment and levels are left out. Its PAW file is pslibrary's, regenerated with an added f projector that was set by agreement with VASP."], "structure": {"cell": {"a": 3.836, "c": 9.68}, "sites": [["Ho", "2a", 0, 0, 0], ["Co", "4d", 0, 0.5, 0.25], ["Si", "4e", 0, 0, 0.3713]], "relaxed_in": "r²SCAN", "starting_structure": "a calculated one from the Materials Project"}, "values": {"plasma_frequency_eV": 4.05, "rms_fermi_velocity_1e5_m_per_s": 4.64, "resistivity_times_mean_free_path_1e-16_ohm_m2": 15.0, "lowest_plasma_frequency_eV": 3.46, "highest_plasma_frequency_eV": 5.03, "resistivity_times_mean_free_path_along_best_axis_1e-16_ohm_m2": 10.9, "resistivity_times_mean_free_path_along_worst_axis_1e-16_ohm_m2": 18.5}, "ground_state": {"method": "r²SCAN", "program": "our DFT code", "energy_above_hull_meV_per_atom": 0, "magnetic_order_without_4f_moments": "none"}, "notes_on_the_results": {"notes": ["The plasma frequency is 3.46 eV in the ab plane and 5.03 along c, with a root mean square of 4.05. On their own k-mesh, these sums have 0.41 states per eV and atom at the Fermi level.", "The resistivity times λ is 18.5 × 10⁻¹⁶ Ω m² in the ab plane and 10.9 along c, with a harmonic mean of 15.0."]}, "run_times": {"this_property": ["Our DFT code, r²SCAN single point with band energies, 3 runs (5 atoms, 600 k-points): from 9 s (bands at 100 k-points) to 14 s (bands at 320 k-points) on 4 vCPUs (AMD EPYC), summing to 32 s.", "BoltzTraP2, band interpolation and Boltzmann transport, 2 runs (5 atoms, 6 bands): 6 s (100 irreducible k-points) and 7 s (264 irreducible k-points) on 4 vCPUs (AMD EPYC).", "Together these used 3.0 vCPU-minutes."]}}